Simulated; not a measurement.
{"formula": "Sr2GaBi5", "space_group": "I4mm", "property": "Bader charges", "method": {"name": "r²SCAN+rVV10, with Bader's analysis of the density", "program": "our DFT code", "known_error": "In our tests on over 100 crystals, our DFT code's and VASP's mean charges of an element differed by 0.01 e in the median, and by about 0.3 e at most, in perchlorates, where our DFT code's match a calculation with all the electrons."}, "notes": ["Sites are numbered by element in the order of the structure's list, and are given only where an element's atoms differ by 0.05 e or more.", "A Bader charge is not an oxidation state: in a salt it's usually smaller, and in an alloy it also counts how the atoms share the space.", "Our own script averages the atoms' charges, and gives any maximum of the density on a bond between two like atoms of a non-metal or metalloid to those atoms.", "Electrons between the atoms, as in an electride, count as an atom's unless the density has a maximum there.", "The values leave out spin–orbit coupling."], "structure": {"cell": {"a": 6.891, "c": 10.437}, "sites": [["Sr", "4b", 0, 0.5, 0], ["Ga", "2a", 0, 0, 0.0599], ["Bi", "2a", 0, 0, 0.5037], ["Bi", "8c", 0.2485, 0.2485, 0.2504]], "relaxed_in": "r²SCAN+rVV10", "starting_structure": "a calculated one from the Alexandria database"}, "values": {"mean_charges_e": {"Sr": 1.35, "Ga": -0.23, "Bi": -0.49}, "charges_of_unlike_sites_e": {"Bi1": -0.54, "Bi2": -0.48}, "mean_basin_volumes_Å3": {"Sr": 20.1, "Ga": 27.9, "Bi": 35.9}}, "ground_state": {"method": "r²SCAN+rVV10", "program": "our DFT code", "energy_above_hull_meV_per_atom": 87, "magnetic_order": "none"}, "run_times": {"this_property": ["Our DFT code, r²SCAN+rVV10 single point with Bader charges (8 atoms, 7×7×7 k-mesh): 33 s on 4 vCPUs (AMD EPYC)."]}}